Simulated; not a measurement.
{"formula": "Co2F5", "space_group": "P-1", "property": "relaxed structure and formation energy", "method": {"name": "r²SCAN+U (U = 2.3 eV on Co)", "program": "dft", "known_error": "On oxides and halides with a U in our tests, it missed measured formation enthalpies by 0.03 eV per atom and volumes by 1% on average. Its competing phases and elements may have used any of our builds. Put on one zero, their energies agreed within 0.13 meV per atom in nine of ten, but about one magnetic run in fifty ended in another state."}, "notes": ["A learned potential took the relaxation's first steps, and DFT finished it. No distortion of lower symmetry was looked for, except any that an order of spins or orbitals brings, so the crystal may be unstable against one.", "The hull is built from a list of measured and predicted phases of these elements, in the same method. Most of those were relaxed by a learned potential and then loosely by DFT, which in a few left the potential's cell as it was.", "The energies of the metals with a U, and of O₂, F₂ and Cl₂, each have a shift that is fitted to measured formation enthalpies.", "In our tests on fluorides of Cr and Co, the method favoured the metal's higher valence by about 0.2 eV per metal atom, which bears on the energy above the hull.", "A label such as Co1 counts that element's sites, in the structure's order.", "The formation energy is relative to Co's fitted energy and F₂'s fitted energy.", "In our tests on five chlorides and bromides, the gap in r²SCAN with a U was up to 1.5 eV too narrow. We have tested no fluoride, whose gap may be several eV too narrow.", "r²SCAN+U can choose the wrong magnetic order, or give one to a crystal that really has none.", "With a U, an order of the d orbitals can distort a crystal far more than it really does."], "caution": "Some of these results are doubtful; see the notes after them.", "structure": {"cell": {"a": 4.774, "b": 5.493, "c": 6.722, "alpha": 102.73, "beta": 109.42, "gamma": 90.4}, "sites": [["Co", "2i", 0.1004, 0.2168, 0.2172], ["Co", "2i", 0.3912, 0.2882, 0.7823], ["F", "2i", 0.0186, 0.4656, 0.7177], ["F", "2i", 0.1618, 0.9583, 0.7073], ["F", "2i", 0.2183, 0.8801, 0.0916], ["F", "2i", 0.3652, 0.3654, 0.0954], ["F", "2i", 0.4027, 0.2457, 0.4873]], "relaxed_in": "r²SCAN+U (U = 2.3 eV on Co)", "before_relaxation": {"source": "a calculated one from the Alexandria database", "space_group": "C2/c", "cell": {"a": 12.751, "b": 4.872, "c": 5.547, "beta": 104.37}, "sites": [["Co", "8f", 0.1408, 0.2427, 0.2825], ["F", "4e", 0, 0.4097, 0.25], ["F", "8f", 0.1068, 0.0727, 0.9652], ["F", "8f", 0.2015, 0.4244, 0.6201]]}}, "values": {"formation_energy_eV_per_atom": -2.202, "energy_above_hull_meV_per_atom": 28, "band_gap_eV": 0.88, "gap_is_direct": false, "least_direct_gap_eV": 1.69, "density_g_per_cm3": 4.38, "volume_Å3_per_atom": 11.54, "magnetic_order": "ferrimagnetic", "kind_of_order_is_decided_in_this_method": true, "net_moment_μB_per_formula_unit": 1.0, "dimensions_of_bonding": 3, "is_polar": false, "nearest_neighbours_Å": {"Co–F": 1.84}, "neighbours": {"Co1": "6 F at 1.84 to 2.08 Å [CoF₆ octahedron, uneven bonds, angles 78 to 99°]", "Co2": "6 F at 1.96 to 2.10 Å [CoF₆ octahedron, angles 81 to 97°]", "F1, F2 and F5": "2 Co at 1.84 to 2.00 Å (132 to 143° apart)", "F3 and F4": "3 Co at 1.98 to 2.10 Å"}, "shortest_distances_of_other_pairs_Å": {"Co–Co": 3.16}, "lowest_mixture_of_other_formulas": [{"formula": "CoF3", "space_group": "C2/c", "share_of_atoms": 0.571, "formation_energy_eV_per_atom": -2.131}, {"formula": "CoF2", "space_group": "P4_2/mnm", "share_of_atoms": 0.429, "formation_energy_eV_per_atom": -2.363, "structure_is_from": "the Materials Project"}], "energy_above_that_mixture_meV_per_atom": 28}, "notes_on_the_results": {"notes": ["The crystal's relaxation began in space group C2/c with 14 atoms in the primitive cell, and didn't keep that symmetry.", "Through its 6 F, each Co shares an edge with 1 Co, and corners with 7 Co (Co–F–Co 128 to 143°).", "Another structure of this formula, one from OQMD in space group Fdd2, lies 62 meV per atom above the crystal.", "Occupations of the d shells' natural orbitals, out of 1 for each spin, with U = 2.3 eV on Co: Co1, majority 1.00 × 3, 0.99 × 2 and minority 1.00, 0.28, 0.24, 0.12, 0.11; Co2, majority 1.00 × 2, 0.99 × 2, 0.98 and minority 1.00 × 2, 0.09, 0.08, 0.03.", "The electrons with a U may settle in several states, and this is the lowest that a search found in this cell. The orbitals with a U have less symmetry than the starting structure, and the atoms were free to follow.", "The band gap runs from the top of the valence bands at Γ in the majority spin to the bottom of the conduction bands at the zone-boundary point k = (0.5, 0, −0.5) in the other. The least direct gap within one spin lies at a point near k = (−0.43, 0.11, 0.59). Here k is in the reciprocal axes of the conventional cell."]}, "run_times": {"relaxation_and_ground_state": ["The learned potential PET-OMat, first guess at the structure, which DFT may not use (14 atoms): 10 s on 4 vCPUs (AMD EPYC).", "r²SCAN+U single point, 11 runs (14 atoms): from 9 s (84 k-points, light settings) to 34 s (120 k-points, spin-polarised, light settings) on 4 vCPUs, summing to 3.7 min.", "r²SCAN+U single point, 60 runs (spin-polarised): from 8 s (14 atoms, 84 k-points, light settings) to 94 s (28 atoms, 140 k-points) on 16 vCPUs, summing to 18 min.", "r²SCAN+U search for the lowest filling of the orbitals, 3 runs (14 atoms, spin-polarised, light settings): from 25 s (18 k-points) to 8.9 min (15 k-points) on 4 vCPUs, summing to 11 min.", "r²SCAN+U relaxation, 11 runs (spin-polarised): from 22 s (14 atoms, 120 k-points, 9 steps) to 1.9 min (28 atoms, 60 k-points, 12 steps) on 16 vCPUs, summing to 10 min.", "r²SCAN+U single point with band energies, 2 runs (14 atoms, 288 k-points, spin-polarised): 22 s (bands at 399 k-points) and 27 s (bands at 74 k-points) on 16 vCPUs (AMD EPYC).", "Together these used 8.7 vCPU-hours."]}}